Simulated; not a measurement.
{"formula": "Cr6RuIr5", "space_group": "Immm", "property": "orbital make-up of the electronic states", "method": {"name": "r²SCAN, with Löwdin's projections of the states", "program": "our DFT code", "known_error": "In our tests on 61 crystals, our DFT code and VASP agreed within 0.05 eV on a centre and 1 point on a share nine times in ten, but another choice of orbitals often changes a share by 10 to 60% of itself, and typically moves a centre by 0.1 eV, or by 0.3 for an early metal's d and 0.7 for a metal's p."}, "notes": ["Our DFT code projects the states on free atoms' orbitals, made orthogonal by Löwdin's method, and our own script averages over energy, so counts and shares are approximate.", "A shell's centre is the mean energy of the middle 80% of its filled states, over all its element's atoms, and its marks are the means around their 10% and 90% points. Its count includes its share of the bonds, so a formally empty shell has one too.", "Energies are from the Fermi level, and states are counted down to −12 eV, or −17 for Cr 3d. A shell may have gaps between its marks, so its centre is a mean and needn't be a level. Weight in a distant band can pull a mark far out, and the centre too.", "Densities of states are of both spins, and are converged to about 5%, except beside narrow peaks and in dips. Those at the Fermi level are averaged over about 0.1 eV, so beside a steep edge they take in its tail.", "The rest of the states lies in shells that aren't named, such as most elements' outer s, or in no orbital, as between the atoms. Most metals' empty p shells aren't projected on, so their neighbours' counts and shares take in part of that weight.", "These states are calculated without spin–orbit coupling, which would split Ir 5d.", "The remaining notes are on the crystal's structure and ground state.", "r²SCAN puts the magnetic metals Cr, Fe and Co too low in energy beside many of their compounds, so one that has been made can seem unstable, most of all where that element is among its competing phases.", "r²SCAN can give a metal moments that are too large, or that the real one lacks, and can choose the wrong order.", "r²SCAN's large moments on Cr made several metals' volumes over 5% too large in our tests."], "structure": {"cell": {"a": 3.826, "b": 7.418, "c": 11.484}, "sites": [["Cr", "4g", 0, 0.2497, 0], ["Cr", "8l", 0, 0.2499, 0.3331], ["Ru", "2b", 0, 0.5, 0.5], ["Ir", "2c", 0.5, 0.5, 0], ["Ir", "4i", 0, 0, 0.1652], ["Ir", "4j", 0.5, 0, 0.3328]], "relaxed_in": "r²SCAN", "starting_structure": "a calculated one from the Alexandria database"}, "values": {"filled_shells": {"Cr 3d": {"electrons_per_atom": 5.0, "centre_eV": -2.03, "lower_mark_eV": -4.8, "upper_mark_eV": -0.4}, "Ru 4d": {"electrons_per_atom": 7.3, "centre_eV": -2.61, "lower_mark_eV": -5.0, "upper_mark_eV": -0.6}, "Ir 5d": {"electrons_per_atom": 7.9, "centre_eV": -3.28, "lower_mark_eV": -5.4, "upper_mark_eV": -0.8}}, "states_at_the_fermi_level_per_eV_per_atom": 1.29, "mean_states_per_eV_per_atom_in_ranges_from_the_fermi_level": {"−1.5 to 0 eV": 1.39, "−0.3 to 0 eV": 1.1, "0 to 0.3 eV": 1.07, "0 to 1.5 eV": 0.59}, "shares_at_the_fermi_level_percent": {"Cr 3d": 47, "Ir 5d": 27, "Ru 4d": 8, "the rest": 18}, "states_at_the_fermi_level_per_eV_per_atom_of_its_element": {"Cr 3d": 1.21, "Ru 4d": 1.27, "Ir 5d": 0.84}}, "ground_state": {"method": "r²SCAN", "program": "our DFT code", "energy_above_hull_meV_per_atom": 40, "magnetic_order": "antiferromagnetic"}, "notes_on_the_results": {"notes": ["Within 1.5 eV of the Fermi level the density of states, per eV and atom and averaged over about 0.1 eV, is highest (1.99) at −0.65 eV. Within 1.5 eV of the Fermi level it is lowest (0.35) at +0.85 eV."]}, "run_times": {"this_property": ["Our DFT code, r²SCAN single point with density of states (24 atoms, 135 k-points, 918-point k-mesh for the density of states, spin-polarised): 75 s on 16 vCPUs (AMD EPYC)."]}}